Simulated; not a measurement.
{"formula": "Ti2MnNiPt2Ga2", "space_group": "P-4m2", "property": "plasma frequency and Fermi velocity", "method": {"name": "r²SCAN", "program": "The DFT code and BoltzTraP2 26.3.1", "known_error": "In our tests on 28 metals, its plasma frequencies missed the measured ones by 13% in the median and were mostly too high, most of all in the magnets Fe and FeSn, at 1.7 and 2.6 times the measured."}, "notes": ["BoltzTraP2 interpolated the bands from 1030 irreducible k-points. The sums over the Fermi surface are at 300 K, without spin–orbit coupling, averaged over magnetic domains. The plasma frequency is Drude's, unscreened. All electrons are taken to have one mean free path λ, which isn't calculated. Correlations that make electrons heavier are left out.", "These are the figures of the magnetic order that is given, and can change much with that order.", "The remaining notes are on the crystal's structure and ground state.", "r²SCAN can give a metal moments that are too large, or that the real one lacks, and can choose the wrong order."], "caution": "The crystal's structure or ground state is in some doubt; see the notes after the results.", "values": {"plasma_frequency_eV": 1.87, "rms_fermi_velocity_1e5_m_per_s": 1.72, "resistivity_times_mean_free_path_1e-16_ohm_m2": 27.1, "lowest_plasma_frequency_eV": 1.68, "highest_plasma_frequency_eV": 1.95, "resistivity_times_mean_free_path_along_best_axis_1e-16_ohm_m2": 24.6, "resistivity_times_mean_free_path_along_worst_axis_1e-16_ohm_m2": 33.9, "spin_polarisation_of_current_percent": 0}, "structure": {"cell": {"a": 3.944, "c": 7.335}, "sites": [["Ti", "2g", 0, 0.5, 0.2593], ["Mn", "1a", 0, 0, 0], ["Ni", "1c", 0.5, 0.5, 0.5], ["Pt", "1b", 0.5, 0.5, 0], ["Pt", "1d", 0, 0, 0.5], ["Ga", "2g", 0, 0.5, 0.7453]], "relaxed_in": "r²SCAN", "starting_structure": "a calculated one from the Open Quantum Materials Database"}, "ground_state": {"method": "r²SCAN", "program": "dft", "energy_above_hull_meV_per_atom": 84, "magnetic_order": "ferrimagnetic"}, "notes_on_the_results": {"notes": ["The plasma frequency is 1.95 eV in the ab plane and 1.68 along c, with a root mean square of 1.87.", "The resistivity times λ is 24.6 × 10⁻¹⁶ Ω m² in the ab plane and 33.9 along c, with a harmonic mean of 27.1.", "The mean plasma frequency is 1.32 eV for the majority spin and 1.32 eV for the minority spin, which add in squares. In these sums the two spins have 0.36 and 0.29 states per eV and atom, with root-mean-square velocities of 1.64 and 1.82 × 10⁵ m/s. With one relaxation time, the current's spin polarisation is 0%.", "The remaining notes are on the crystal's structure and ground state.", "The crystal's relaxation moved far from the starting structure.", "In its magnetic order, a distortion strains the crystal by up to 1.0% and shifts atoms by up to 0.05 Å, which is averaged out in the structure that is given."]}, "run_times": {"this_property": ["r²SCAN single point with band energies, 9 runs (16 atoms, 400 k-points, spin-polarised): from 76 s (bands at 70 k-points) to 2.9 min (bands at 320 k-points) on 16 vCPUs (AMD EPYC), summing to 20 min.", "BoltzTraP2, band interpolation and Boltzmann transport, 4 runs (16 atoms): from 4 s (19 bands, 70 irreducible k-points) to 10 s (20 bands, 1,030 irreducible k-points) on 4 vCPUs (Intel Xeon), summing to 23 s.", "Together these used 5.3 vCPU-hours."]}}